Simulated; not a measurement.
{"material": "amorphous SiO₂/largely crystalline HfO₂ with an oxide layer of 50% Gd and 50% Sm, at 3.6×10¹⁴ cations/cm²", "family": "thinner and thicker dipole layers between amorphous silica and largely crystalline hafnia", "design": {"dopant": "Sm", "codopant": "Gd", "share": 50, "cations": 4}, "added_cations_1e14_per_cm2": {"Gd": 1.81, "Sm": 1.81}, "method": "Learned potentials made this structure. NEP89 quenched the two films, and PET-MAD relaxed them, and then, with every mass set to 25 u, melted the middle of the stack at 5000 K, held it at 3200 K for 4.5 ps, cooled it to 1400 K in 9 ps and then to 100 K, and relaxed it. r²SCAN in VASP at 420 eV (PAW, Γ point, dipole correction) then relaxed it for up to 12 steps, towards 0.12 eV/Å. Atoms tagged 0 stayed where the potentials put them, and those tagged 2 moved as one body. A threshold shift is the vacuum step of a blank, which is the same stack with a layer of HfO₂, less this stack's. The learned potential is poor for open 4f shells, so it melted Y in place of Gd, and only the DFT relaxation tells the two apart. There Gd is trivalent, with its 4f electrons held in the core, so their levels are left out of the gap. The learned potential is poor for open 4f shells, so it melted Y in place of Sm, and only the DFT relaxation tells the two apart. There Sm is trivalent, with its 4f electrons held in the core, so their levels are left out of the gap. Our DFT code has no PAW file of Eu, Gd or Yb with 4f in the core, so VASP calculated these cells. The undoped ones are our DFT code's. The blank's layer has as many cations as this one. What HSE06 adds to the blank is taken from a blank with eight. No cell was tested for whether bonds still join the silica to the hafnia.", "check_against_measurements": "At this dose the method failed its check. With La, Al and Y, mean shifts from the blank were 0.165 V off, where predicting no shift gives 0.166, though the three came out in the measured order. From the stack with no layer, which wasn't the check's zero, they were 0.05 V off. The measured values were interpolated or scaled from other doses, and the other elements and quantities are unchecked at this one. Measured with Gd alone, in other stacks: about −0.35 V from a cap of unknown dose, though +0.11 V without the gate's silicon overlayer (Caraveo-Frescas et al., Applied Physics Letters, 2012). No measured shift was compared for Sm.", "limits": "There is no silicon channel, gate metal or fixed charge, and the layer was put at the interface by hand. The potentials have no explicit long-range electrostatics. PET-MAD's energies favour large dipoles more than r²SCAN's do, so it probably exaggerates differences between layers. The slab's free faces can set its gap. The melt's height is fixed by an assumed volume for each oxide, which the added thickness mostly repeats.", "note": "This is one small glass. Its step scatters from glass to glass by 0.6 to 1.2 V, depending on the layer, so only the mean of many is a prediction. A state's shares are of its weight inside VASP's PAW spheres, and another division would give other shares.", "caution": "Some of these results are doubtful; see the notes after them.", "zero_of_the_shifts": "The blank only adds HfO₂ to HfO₂, which should shift nothing, yet its vacuum step lies 0.21 ± 0.05 V from that of the stack with no layer, for an unknown cause. So the zero of these shifts is unsure by about that much, and those from the blank were mostly more negative than the measured ones.", "threshold_shift_of_all_cells_V": {"mean": -0.301, "standard_error": 0.076, "cells": 128, "mean_from_the_stack_with_no_layer": -0.088}, "r2SCAN": {"vacuum_step_hafnia_less_silica_eV": -0.056, "slab_gap_eV": 3.468, "highest_filled_state_shares": {"O": 0.94, "Si": 0.0, "Hf": 0.06, "Gd": 0.0, "Sm": 0.0}, "lowest_empty_state_shares": {"O": 0.4, "Si": 0.25, "Hf": 0.21, "Gd": 0.09, "Sm": 0.05}, "threshold_shift_V": -1.819, "largest_force_left_eV_per_angstrom": 0.092, "dopants": {"Gd": {"effective_coordination_number": 4.53, "oxygen_bond_angstrom": 2.26, "share_of_its_oxygens_on_Si": 0.33, "share_of_its_oxygens_on_Hf": 0.89}, "Sm": {"effective_coordination_number": 5.43, "oxygen_bond_angstrom": 2.323, "share_of_its_oxygens_on_Si": 0.58, "share_of_its_oxygens_on_Hf": 0.83}}, "Si_O_Si_bridges": 39, "oxygens_on_one_Si": 18, "O_O_bonds": 0}, "structure_from_the_learned_potentials": {"cell_angstrom": [10.5, 10.5, 28.0], "elements": "O Si Si Si O O O Si O O O Si Si O Si O Si Si Si O Si O O Si O O O Si Si O O O O O Si O O Si O O Si O O O O Si O O Si O O O O Si O Si O O O Si Si O O Si O O O O O O O O Hf O O Hf O O O O Hf O O Hf Hf O Hf O O O Hf O Hf O O O O O Hf O Hf O O O Hf O O Hf O O Hf Hf O O Hf O O O O Hf Hf O O O O Hf O Hf O O Hf O O O Hf O O O Hf O Hf O O Hf O O Gd O Sm O Sm O O Gd", "tags": "1110001111100100011011100101100111000101100000110010101100000111001000012121221112122112221111122121211122121111212222112211112222121122222211211111111111", "positions_angstrom": [[1.281, 10.31, 13.338], [5.004, 4.876, 10.873], [6.468, 7.13, 9.264], [1.159, 3.825, 5.977], [6.919, 7.622, 5.993], [6.469, 1.469, 6.214], [10.268, 3.923, 9.814], [9.931, 2.554, 10.638], [10.06, 9.106, 11.731], [9.998, 1.024, 9.967], [4.161, 9.502, 11.164], [8.874, 3.632, 6.302], [10.361, 4.846, 8.478], [7.854, 9.075, 17.0], [3.841, 4.795, 5.781], [1.033, 4.197, 7.564], [7.846, 0.888, 6.892], [7.598, 1.096, 10.027], [3.338, 10.411, 10.151], [4.77, 3.497, 5.382], [9.219, 1.652, 16.604], [1.76, 10.143, 10.402], [2.165, 2.471, 14.193], [8.081, 8.376, 6.877], [1.217, 0.791, 8.214], [9.472, 3.094, 14.222], [1.856, 8.238, 7.395], [5.801, 4.057, 15.348], [0.55, 10.444, 9.382], [8.982, 2.022, 6.596], [10.392, 9.069, 8.846], [5.36, 3.477, 11.76], [7.209, 4.312, 14.538], [6.212, 8.065, 10.547], [2.26, 1.358, 7.111], [3.602, 4.779, 7.38], [3.718, 9.927, 8.604], [0.845, 8.87, 12.758], [2.317, 4.683, 5.188], [8.279, 2.422, 10.769], [5.11, 1.87, 11.345], [7.567, 8.204, 8.436], [1.594, 2.268, 5.962], [10.159, 4.002, 5.351], [4.715, 6.122, 5.459], [6.066, 3.047, 6.265], [4.04, 5.937, 11.693], [6.035, 1.483, 10.075], [0.318, 7.854, 7.87], [0.245, 6.421, 8.644], [2.087, 7.966, 12.134], [8.157, 9.908, 6.335], [0.065, 8.004, 13.935], [4.162, 3.597, 8.322], [0.331, 2.516, 11.931], [8.732, 9.827, 12.313], [7.372, 3.883, 5.741], [3.384, 2.216, 7.923], [7.768, 0.681, 8.477], [3.17, 9.232, 7.228], [5.41, 7.195, 6.469], [4.023, 4.157, 9.802], [6.275, 5.648, 10.164], [3.366, 7.082, 12.665], [5.585, 6.609, 7.984], [2.811, 0.039, 6.335], [3.651, 1.434, 10.74], [9.612, 7.793, 6.749], [8.996, 4.578, 7.625], [4.389, 8.449, 6.537], [5.712, 3.369, 7.837], [4.661, 5.186, 15.159], [4.235, 0.004, 22.383], [2.692, 0.276, 17.124], [5.708, 0.005, 20.998], [5.818, 9.185, 12.081], [2.943, 8.761, 22.755], [8.228, 7.003, 20.804], [9.213, 0.744, 17.984], [6.872, 8.65, 19.198], [1.256, 7.464, 15.52], [8.231, 3.504, 20.805], [2.125, 8.683, 18.945], [4.236, 3.504, 22.386], [6.82, 5.257, 21.289], [4.672, 7.929, 13.272], [9.104, 4.569, 15.557], [5.703, 7.005, 20.996], [0.136, 1.754, 22.806], [0.136, 8.756, 22.808], [3.708, 0.338, 18.794], [0.386, 5.472, 15.296], [5.864, 3.662, 18.732], [6.858, 1.876, 19.169], [1.681, 5.272, 19.118], [2.982, 0.005, 20.797], [5.383, 8.753, 22.811], [2.588, 6.33, 16.678], [9.487, 3.504, 22.386], [5.376, 10.452, 17.831], [1.569, 5.259, 21.284], [2.828, 3.157, 16.696], [9.346, 3.249, 16.963], [2.749, 6.399, 14.006], [1.573, 1.756, 21.282], [0.452, 7.008, 20.993], [6.805, 5.49, 19.018], [6.823, 1.754, 21.291], [5.682, 0.887, 12.562], [2.91, 8.599, 15.426], [4.385, 7.241, 15.537], [6.8, 7.177, 17.839], [5.707, 3.505, 20.999], [1.746, 1.637, 19.148], [1.572, 8.757, 21.281], [0.456, 0.006, 20.992], [0.134, 5.256, 22.808], [5.381, 5.256, 22.812], [8.426, 6.423, 16.343], [2.601, 3.466, 18.664], [9.485, 7.005, 22.385], [8.234, 10.498, 20.805], [4.292, 2.246, 18.787], [9.042, 0.649, 13.171], [10.416, 8.502, 16.519], [7.281, 0.008, 18.451], [2.98, 3.507, 20.802], [9.49, 0.002, 22.385], [8.194, 5.257, 22.759], [8.196, 1.757, 22.76], [8.422, 8.193, 15.416], [2.94, 5.261, 22.755], [7.728, 10.269, 11.062], [7.83, 1.32, 15.834], [6.821, 8.755, 21.289], [2.976, 7.014, 20.799], [0.455, 3.507, 20.993], [2.944, 1.758, 22.754], [4.232, 7.007, 22.384], [5.384, 1.754, 22.811], [3.054, 6.724, 18.666], [6.282, 3.936, 16.868], [8.194, 8.754, 22.762], [0.395, 1.622, 13.737], [4.806, 7.308, 17.623], [4.169, 4.868, 18.751], [0.699, 10.191, 17.792], [5.278, 2.598, 14.836], [2.372, 4.482, 15.083], [7.728, 8.915, 13.275], [7.406, 2.105, 13.874], [6.365, 7.63, 15.602], [0.067, 1.088, 15.841], [3.5, 1.408, 15.51]]}, "structure_after_r2SCAN": {"cell_angstrom": [10.5, 10.5, 28.0], "elements": "O Si Si Si O O O Si O O O Si Si O Si O Si Si Si O Si O O Si O O O Si Si O O O O O Si O O Si O O Si O O O O Si O O Si O O O O Si O Si O O O Si Si O O Si O O O O O O O O Hf O O Hf O O O O Hf O O Hf Hf O Hf O O O Hf O Hf O O O O O Hf O Hf O O O Hf O O Hf O O Hf Hf O O Hf O O O O Hf Hf O O O O Hf O Hf O O Hf O O O Hf O O O Hf O Hf O O Hf O O Gd O Sm O Sm O O Gd", "tags": "1110001111100100011011100101100111000101100000110010101100000111001000012121221112122112221111122121211122121111212222112211112222121122222211211111111111", "positions_angstrom": [[1.406, 10.281, 13.228], [5.056, 4.88, 10.851], [6.485, 7.126, 9.262], [1.159, 3.825, 5.977], [6.919, 7.622, 5.993], [6.469, 1.469, 6.214], [10.277, 3.929, 9.806], [9.988, 2.559, 10.642], [10.141, 9.079, 11.642], [9.993, 1.025, 9.953], [4.238, 9.525, 11.143], [8.874, 3.632, 6.302], [10.361, 4.846, 8.478], [8.104, 9.271, 16.696], [3.841, 4.795, 5.781], [1.033, 4.197, 7.564], [7.846, 0.888, 6.892], [7.657, 1.118, 10.03], [3.374, 10.419, 10.157], [4.77, 3.497, 5.382], [9.499, 1.761, 16.547], [1.788, 10.159, 10.39], [2.422, 2.364, 14.011], [8.081, 8.376, 6.877], [1.217, 0.791, 8.214], [9.776, 3.162, 14.208], [1.856, 8.238, 7.395], [6.083, 4.234, 15.224], [0.56, 10.44, 9.387], [8.982, 2.022, 6.596], [10.392, 9.069, 8.846], [5.393, 3.491, 11.748], [7.492, 4.47, 14.395], [6.254, 8.068, 10.536], [2.26, 1.358, 7.111], [3.602, 4.779, 7.38], [3.718, 9.927, 8.604], [0.941, 8.851, 12.66], [2.317, 4.683, 5.188], [8.334, 2.437, 10.813], [5.138, 1.88, 11.361], [7.567, 8.204, 8.436], [1.594, 2.268, 5.962], [10.159, 4.002, 5.351], [4.715, 6.122, 5.459], [6.066, 3.047, 6.265], [4.109, 5.964, 11.634], [6.095, 1.508, 10.107], [0.318, 7.854, 7.87], [0.245, 6.421, 8.644], [2.179, 7.966, 12.01], [8.157, 9.908, 6.335], [0.189, 8.009, 13.87], [4.162, 3.597, 8.322], [0.444, 2.509, 11.882], [8.848, 9.833, 12.264], [7.372, 3.883, 5.741], [3.384, 2.216, 7.923], [7.768, 0.681, 8.477], [3.17, 9.232, 7.228], [5.41, 7.195, 6.469], [4.049, 4.166, 9.795], [6.331, 5.64, 10.137], [3.479, 7.144, 12.582], [5.585, 6.609, 7.984], [2.811, 0.039, 6.335], [3.692, 1.45, 10.719], [9.612, 7.793, 6.749], [8.996, 4.578, 7.625], [4.389, 8.449, 6.537], [5.712, 3.369, 7.837], [4.894, 5.307, 15.001], [4.66, 0.06, 22.198], [2.952, 0.313, 16.981], [6.132, 0.061, 20.813], [5.911, 9.225, 12.046], [3.368, 8.818, 22.57], [8.652, 7.06, 20.618], [9.503, 0.816, 17.891], [7.296, 8.705, 18.991], [1.52, 7.524, 15.436], [8.656, 3.56, 20.62], [2.498, 8.749, 18.828], [4.66, 3.561, 22.2], [7.244, 5.314, 21.104], [4.81, 7.96, 13.178], [9.337, 4.642, 15.534], [6.127, 7.062, 20.81], [0.561, 1.81, 22.621], [0.561, 8.812, 22.623], [4.003, 0.398, 18.615], [0.582, 5.568, 15.263], [6.199, 3.699, 18.57], [7.185, 1.931, 18.974], [2.058, 5.321, 18.963], [3.407, 0.062, 20.612], [5.808, 8.81, 22.626], [2.87, 6.431, 16.562], [9.912, 3.56, 22.201], [5.65, 10.497, 17.629], [1.994, 5.315, 21.099], [3.075, 3.173, 16.536], [9.688, 3.344, 16.929], [2.867, 6.503, 13.925], [1.997, 1.813, 21.097], [0.876, 7.064, 20.808], [7.149, 5.522, 18.911], [7.247, 1.811, 21.106], [5.682, 0.89, 12.578], [3.172, 8.678, 15.3], [4.648, 7.315, 15.462], [7.134, 7.158, 17.734], [6.132, 3.562, 20.814], [2.152, 1.695, 18.998], [1.996, 8.813, 21.096], [0.881, 0.062, 20.807], [0.559, 5.312, 22.623], [5.806, 5.312, 22.626], [8.67, 6.497, 16.343], [2.964, 3.528, 18.492], [9.91, 7.062, 22.2], [8.658, 10.555, 20.62], [4.647, 2.305, 18.535], [9.248, 0.629, 13.118], [10.687, 8.557, 16.419], [7.555, 0.066, 18.212], [3.405, 3.563, 20.616], [9.915, 0.059, 22.2], [8.618, 5.314, 22.574], [8.621, 1.813, 22.575], [8.668, 8.205, 15.272], [3.365, 5.317, 22.57], [7.798, 10.298, 11.055], [8.068, 1.509, 15.815], [7.246, 8.811, 21.104], [3.4, 7.071, 20.614], [0.88, 3.564, 20.808], [3.368, 1.814, 22.569], [4.657, 7.063, 22.199], [5.809, 1.811, 22.626], [3.407, 6.768, 18.522], [6.64, 4.185, 16.725], [8.618, 8.811, 22.576], [0.612, 1.593, 13.693], [5.138, 7.342, 17.51], [4.518, 4.914, 18.55], [0.971, 10.218, 17.729], [5.546, 2.761, 14.767], [2.546, 4.464, 14.874], [7.841, 8.936, 13.206], [7.636, 2.219, 13.751], [6.636, 7.629, 15.438], [0.304, 1.16, 15.733], [3.833, 1.38, 15.352]]}, "notes_on_the_results": {"known_limit": "Where our DFT code holds a lanthanide's 4f shell in the core, it uses pslibrary's PAW files with an added f projector. That projector was set by agreement with VASP, so a repeat in VASP isn't wholly independent. "}, "run_times": ["melt and quench of 2 cells with the learned potential PET-MAD, 64 runs (154 atoms): 2,703 to 4,880 s each on 4 vCPUs (AMD EPYC).", "r²SCAN relaxation in VASP, 128 runs (154 atoms): 825 to 3,685 s each on 16 vCPUs (AMD EPYC, Intel Xeon).", "HSE06 single point in VASP, 4 runs (154 atoms): 1,452 to 1,565 s each on 16 vCPUs (AMD EPYC)."]}